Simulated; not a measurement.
{"formula": "CoFeSe4", "space_group": "P2_1/c", "property": "band gap", "method": {"name": "HSE06, without phonons or spin–orbit coupling", "program": "dft", "known_error": "In our tests on 44 magnetic insulators of 3d metals, HSE06 missed the measured gap, mostly an edge of absorption, by 0.7 eV on average, and was usually too wide."}, "notes": ["The least direct gap is taken within one spin.", "If this gap lies between the filled and the empty d levels of Fe, HSE06 may overstate it, since in pyrite it sets such levels over 1 eV farther apart than GW does (Zhang and Jiang, 2021, Front. Chem. 9, 747972).", "HSE06's band edges were sought on its k-mesh, at points where the ground state's bands lie at or near their edges, and where its own levels pointed to a narrower gap. So a place that symmetry doesn't fix is usually taken from those bands, and is only rough.", "HSE06 can open a false gap in a magnetic chalcogenide, pnictide or intermetallic compound of V, Cr, Fe, Co or Ni that is really a metal, or make a real gap far too wide: in one of our tests three times the measured one.", "Coordinates of k are in the reciprocal axes of the conventional cell.", "The remaining notes are on the crystal's structure and ground state.", "Without a U, r²SCAN can turn an insulating sulfide or selenide with moments into a metal, as r²SCAN did GaV₄S₈ in our tests, though most such metals had no gap in HSE06 either.", "r²SCAN can give a metal moments that are too large, or that the real one lacks, and can choose the wrong order."], "values": {"band_gap_eV": 0.14, "gap_type": "indirect, but nearly direct", "valence_top_at": "near k = (0.3, 0.12, 0.41)", "conduction_bottom_at": "near k = (0.32, 0.08, 0.42)", "least_direct_gap_eV": 0.17, "least_direct_gap_at": "near k = (0.32, 0.08, 0.42)"}, "structure": {"cell": {"a": 5.818, "b": 5.845, "c": 5.837, "beta": 90.02}, "sites": [["Co", "2a", 0, 0, 0], ["Fe", "2d", 0.5, 0, 0.5], ["Se", "4e", 0.1251, 0.118, 0.3835], ["Se", "4e", 0.3831, 0.624, 0.376]], "relaxed_in": "r²SCAN", "starting_structure": "a calculated one from the Alexandria database"}, "ground_state": {"method": "r²SCAN", "program": "dft", "energy_above_hull_meV_per_atom": 44, "band_gap_eV": 0.0, "magnetic_order": "ferromagnetic"}, "notes_on_the_results": {"notes": ["At their nearest, the two edges' k-points lie 0.05 Å⁻¹ apart.", "Both edges belong to the majority spin."]}, "run_times": {"this_property": ["HSE06 single point with band energies, 5 runs (12 atoms, 90 k-points, spin-polarised): from 86 s (bands at 13 k-points) to 6.6 min (bands at 15 k-points) on 16 vCPUs, summing to 16 min.", "PBEsol+U single point, 2 runs (12 atoms, 16 k-points, spin-polarised): 14 to 19 s each on 4 vCPUs (Intel Xeon).", "PBEsol+U search for the lowest filling of the orbitals (12 atoms, 16 k-points, spin-polarised, light settings): 4.7 min on 4 vCPUs (Intel Xeon).", "Together these used 4.6 vCPU-hours."]}}